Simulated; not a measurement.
{"fragment": "TaF5", "formula": "TaF5", "covered_by": "F*, 21 in the cell, or 15.1 a nm²", "face": "Al₃Ta(110)", "about": "Part of a network of reactions for the thermal atomic layer deposition of Al3Ta on itself. The slab was cut from the crystal at rev-vdW-DF2's lattice (a = 3.846, c = 8.550 Å), and is 8.1 Å thick, with its lowest 57% of atoms held and Al outermost. In rev-vdW-DF2 it had the lowest surface energy of 23 endings of 9 low-index faces that aren't polar, each in its smallest cell, at chemical potentials midway between those of the film's equilibria with its two neighbouring solids. In rev-vdW-DF2's tests of this slab with Cl, CO and an adatom, a finer k-mesh than the energies' moved an energy of adsorption by up to 0.01 eV (0.7%), a wider cell (where the site was the same) by 0.01 eV (0.6%), and more held layers by 0.04 eV (2.3%), where the percentages are of those energies' mean size.", "method": "Plane-wave PAW DFT in our DFT code. rev-vdW-DF2 made the structures and vibrations, from starts that learned potentials proposed, and r²SCAN+rVV10, optB88-vdW and RPBE are single points on those structures. optB88-vdW is close kin to rev-vdW-DF2, so their agreement shows little. RPBE has no dispersion, so it binds large fragments too weakly, to the slab and to each other. A star marks what is adsorbed. Energies are electronic, with no zero-point energy unless they say so. PET-MAD ran with D3 dispersion. The slab is Al66Ta18, with its lowest 48 atoms held, in a cell of 1.40 nm² by 27.5 Å, with a dipole correction. Its k-mesh is 2×2 shifted for structures and 3×3 for energies, which are extrapolated from a Gaussian smearing of 0.2 eV. Each energy had a search for lower electronic states. rev-vdW-DF2's also tested for a magnet, and the other methods have spin only where it found one. In a bond or a structure the slab's atoms are marked (s) and the layer's (l), and z is from the slab's highest atom under the layer alone. Atoms count as bonded within 1.22 times the sum of their covalent radii plus 0.1 Å, and hollows of different stacking aren't told apart. Wavenumbers are with the slab held still, so by the reduced mass the stretch of a bond to one of its atoms is too low, by up to about half where that atom is much the lighter. The layer is held still too, so the stretch of a heavy atom's bond to one of its light atoms can be several times too low. The layer's copies are spectators, and whatever the equation names is added to them. Every structure has that same count, which stay whole on the slab but are arranged anew, and its energy is taken against the layer alone, as its own search arranged it, which needn't be the lowest way. What is added can squeeze the spectators into the rest of a small cell, which can cost more than on a wide face at this coverage. Only a metal atom that is added, bare or in a complex, may bond to spectators, and not if one of its ligands is their like. Any other bond to one counts as another species, and so as another step. Whether such a layer would form, or last at a process's temperature, isn't tested here.", "the_layer_alone_in_rev-vdW-DF2": {"copies_by_their_bonds": {"F to 2 Al": 15, "F to 1 Al and 1 Ta": 3, "F to 1 Al": 2, "F to 2 Al and 1 Ta": 1}, "copies_under_a_slab_atom": 1, "it_rebuilds_the_face": "It moves atoms of the slab by up to about 1.6 Å."}, "known_errors": ["Against 9 binding energies of H, O and small molecules on Ru, Rh and Ir, derived from measurements, the mean absolute error was 0.33 eV (29% of the mean size) in rev-vdW-DF2, 0.49 (43%) in r²SCAN+rVV10, 0.33 (29%) in optB88-vdW and 0.29 (25%) in RPBE. In rev-vdW-DF2, all of them were too strong. RPBE's error is mostly that of NH₃ and two alkanes, which it binds too weakly or not at all. In rev-vdW-DF2, 7 differences between them of over 0.2 eV (0.61 on average) were 25% off, and 100% had the right sign. So rev-vdW-DF2 missed our pass mark (0.2 eV and 25%, with differences under 50% off and 85% right in sign). Trends between faces are barely tested. No measured case had a halogen, a precursor or a large ligand, or was on Mo or a compound.", "In all 26 whole reactions that were checked against tabulated enthalpies (of metal halides, carbonyls and RuO₄), all four methods put the way from the gaseous precursor to the film too far uphill, by a mean 1.6 to 1.9 eV a molecule (47% to 57% of the mean size). Their spread doesn't show this error, and how it's shared among the steps is unknown.", "That check is of clean faces. Among spectators only two values were checked, water's binding among O on Ru and CO's barrier to burning among O on Rh (with 0.44 of a layer, against the measured 0.5), and the mean absolute error was 0.18 eV (20% of the mean size) in rev-vdW-DF2, 0.33 (37%) in r²SCAN+rVV10, 0.18 (21%) in optB88-vdW and 0.27 (30%) in RPBE. These are too few for a pass.", "A lower arrangement may exist. A fragment that is no step's reactant has seldom had such a start.", "Of 161 random states and tops on covered faces, a search twice as long from another seed found one lower by over 0.1 eV for 29 (18%), by 1.12 eV at most, and only a higher one for 25. It found one for 1 of the 2 that had none.", "In 14 random cases with no spin in the narrower cells, VASP's r²SCAN+rVV10 gave the saddles' heights over their two ends within 0.008 eV of this program's on average (1.0% of their mean size), and 0.04 eV at worst."], "search": "The learned potential PET-MAD relaxed 112 starts, and then 96 changes to the lowest. The starts brought the free molecule down onto the layer or into a hole in it, or took its poses from the clean face, so a lower form may lie behind a barrier. Some were set aside, as it bonded to a spectator (56 starts); one of the slab's atoms left its site (17 starts); it broke up (6 starts); a spectator rose out of contact with the slab (5 starts). Another learned potential relaxed the lowest again. DFT relaxed 6 of the proposed structures.", "reaction": "TaF5(g) → TaF5*", "its_energy_eV": {"covered": {"rev-vdW-DF2": -0.27, "r²SCAN+rVV10": -0.37, "optB88-vdW": -0.43, "RPBE": 0.16, "range": "0.59 eV, 192% of their mean size (0.16 eV without RPBE)", "signs": "differ, but only by RPBE's"}, "clean": {"rev-vdW-DF2": -2.21, "r²SCAN+rVV10": -2.57, "optB88-vdW": -2.34, "RPBE": -0.88}}, "rise_from_the_clean_face_eV": {"rev-vdW-DF2": 1.94, "r²SCAN+rVV10": 2.2, "optB88-vdW": 1.91, "RPBE": 1.04, "range": "1.16 eV, 65% of their mean size (0.29 eV without RPBE)", "signs": "agree"}, "in_rev-vdW-DF2": {"bonded": "it lies clear of the slab", "bonded_on_the_clean_face": "Ta to 4 Al and 1 Ta; F to 1 Al (×4)", "bonds_to_the_slab_Å": "none, and the nearest contact is 3.41 Å", "own_bonds_Å": {"Ta1–F2": 1.86, "Ta1–F3": 1.89, "Ta1–F4": 1.86, "Ta1–F5": 1.89, "Ta1–F6": 1.85}, "bader_charge_e": -0.0, "bader_charges_e": {"Ta1": 3.1, "F2": -0.61, "F3": -0.63, "F4": -0.61, "F5": -0.64, "F6": -0.6}, "work_function_eV": {"the_layer_alone": 5.05, "with_it": 4.97}, "wavenumbers_cm-1": "13 15 25 29 31 46 98 117 198 203 231 268 281 626 638 682 693 711", "to_the_nearest_spectators_Å": ["F4–F(l) 2.91", "F4–F(l) 2.92", "F2–F(l) 2.92"], "structure_Å": "Ta1 0.00 0.00 3.30; F2 1.26 1.34 3.01; F3 1.34 -1.31 3.09; F4 -0.95 -0.79 1.91; F5 -1.36 1.31 3.43; F6 -0.32 -0.55 5.04; F(l) -1.49 -0.48 -0.93; F(l) -2.89 -2.44 0.49; F(l) 2.84 1.42 0.55"}, "notes": ["TaF5* is bound differently on the clean face (Ta to 4 Al and 1 Ta; F to 1 Al (×4)), so the two faces' values are of unlike states."], "doubts": ["Some of these results are doubtful; see the notes after them."], "notes_on_the_results": {"doubts": ["TaF5*, with the layer, moves an atom of the slab by about 1.61 Å, so it doesn't simply lie on the face as that was cut.", "In rev-vdW-DF2 3 of 6 starts of TaF5* didn't stay as they were. The lowest of those moved an atom of the surface by 2.4 Å, 0.99 eV below the given state, which may be short-lived."]}, "run_times": ["a search for a fragment's layers with the learned potential PET-MAD (114 atoms): 6,255 s on 16 vCPUs (AMD EPYC).", "anneals by molecular dynamics, and relaxations with a learned potential, and not DFT (105 atoms): 99 s on one shared H100.", "relaxations with a learned potential, and not DFT, 2 runs (105 to 111 atoms): 2 to 9 s each on one shared H100.", "rev-vdW-DF2 relaxation of a slab in our DFT code, 11 runs (105 to 111 atoms): 83 to 706 s each on 16 vCPUs (AMD EPYC, Intel Xeon).", "rev-vdW-DF2 single point on a slab in our DFT code, with a search for lower electronic states, 6 runs (105 to 111 atoms): 84 to 459 s each on 16 vCPUs (AMD EPYC, Intel Xeon).", "a search for a fragment's poses with the learned potential PET-MAD (90 atoms): 678 s on 16 vCPUs (AMD EPYC).", "a search for a fragment's poses among spectators with the learned potential PET-MAD (111 atoms): 1,069 s on 16 vCPUs (AMD EPYC).", "r²SCAN+rVV10 single point on a slab in our DFT code, with a search for lower electronic states, 3 runs (105 to 111 atoms): 132 to 269 s each on 16 vCPUs (AMD EPYC, Intel Xeon).", "optB88-vdW single point on a slab in our DFT code, with a search for lower electronic states, 3 runs (105 to 111 atoms): 81 to 170 s each on 16 vCPUs (AMD EPYC, Intel Xeon).", "RPBE single point on a slab in our DFT code, with a search for lower electronic states, 3 runs (105 to 111 atoms): 52 to 80 s each on 16 vCPUs (AMD EPYC, Intel Xeon).", "rev-vdW-DF2 force constants of an adsorbate by finite differences in our DFT code (111 atoms): 692 s on 16 vCPUs (AMD EPYC)."]}